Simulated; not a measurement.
{"series": "Br on O's site in different crystals, at a charge of +1, as a scatterer of heat", "what_changes": "the host, in order of its own conductivity", "about": "These values are gathered from the members' own records, and the series may have further members that aren't given here. A pair of members is compared in the methods that have both. The methods disagree on it if two put it in opposite orders, each by more than any stated margin, and it's otherwise too close to tell if one is within that margin. Signs are counted likewise. A percentage is null where the mean size is within the margin. Agreement between methods doesn't show that they're right.", "quantities": [{"quantity": "the thermal resistivity that 1e20 defects per cm³ add at 300 K, in m K/kW", "methods_and_checks": ["Each value is from VASP's force constants in that method, our T-matrix for one defect, and phono3py's Boltzmann equation, with our own sum over the three lowest branches. HSE06 and PBEsol take part of their force constants from r²SCAN, so the three aren't independent. Scattering by free carriers is left out, and for dopants that give them the measured added resistivity is typically four times r²SCAN's. For other impurities r²SCAN's is typically off by a factor of 1.6, either way. Both missed our pass mark of 1.5. Defects nearly always lower the conductivity, so the tally of signs says little here."], "members": [{"member": "β-Ga2O3", "note": "It's at 4i (0.1647, 0, 0.6094).", "r²SCAN": 11.7, "HSE06": 11.5, "PBEsol": 12.7}, {"member": "ordered InGaZnO4", "note": "It's at 3a (0, 0, 0.3548).", "r²SCAN": 11.4, "HSE06": 11.3, "PBEsol": 11.8}, {"member": "Al2O3", "r²SCAN": 9.41, "HSE06": 9.57, "PBEsol": 9.77}, {"member": "ZnO", "r²SCAN": 14.0, "HSE06": 12.7, "PBEsol": 14.5}, {"member": "MgO", "r²SCAN": 8.95, "HSE06": 8.74, "PBEsol": 9.39}], "agreement": {"all methods": {"on_each_member's_sign": {"agree": 5, "disagree": 0}, "on_each_pair's_order": {"agree": 10, "disagree": 0}}, "HSE06 against r²SCAN": {"on_each_member's_sign": {"agree": 5, "disagree": 0}, "on_each_pair's_order": {"agree": 10, "disagree": 0}, "mean_difference": -0.33, "mean_absolute_difference_as_percent_of_the_mean_size": 3.6, "mean_absolute_difference_in_changes_between_members_as_percent_of_their_mean_size": 24.5}, "PBEsol against r²SCAN": {"on_each_member's_sign": {"agree": 5, "disagree": 0}, "on_each_pair's_order": {"agree": 10, "disagree": 0}, "mean_difference": 0.54, "mean_absolute_difference_as_percent_of_the_mean_size": 4.9, "mean_absolute_difference_in_changes_between_members_as_percent_of_their_mean_size": 11.1}}}, {"quantity": "the fall in the conductivity, as a mean over directions, at 300 K with 1e20 defects per cm³, in per cent", "methods_and_checks": ["Each value is from VASP's force constants in that method, our T-matrix for one defect, and phono3py's Boltzmann equation, with our own sum over the three lowest branches. HSE06 and PBEsol take part of their force constants from r²SCAN, so the three aren't independent. Scattering by free carriers is left out, and for dopants that give them the measured added resistivity is typically four times r²SCAN's. For other impurities r²SCAN's is typically off by a factor of 1.6, either way. Both missed our pass mark of 1.5. Defects nearly always lower the conductivity, so the tally of signs says little here."], "members": [{"member": "β-Ga2O3", "note": "It's at 4i (0.1647, 0, 0.6094).", "r²SCAN": 18.2, "HSE06": 15.9, "PBEsol": 18.0}, {"member": "ordered InGaZnO4", "note": "It's at 3a (0, 0, 0.3548).", "r²SCAN": 22.0, "HSE06": 22.3, "PBEsol": 21.7}, {"member": "Al2O3", "r²SCAN": 26.8, "HSE06": 26.0, "PBEsol": 26.0}, {"member": "ZnO", "r²SCAN": 38.9, "HSE06": 39.6, "PBEsol": 38.9}, {"member": "MgO", "r²SCAN": 31.1, "HSE06": 30.9, "PBEsol": 32.2}], "agreement": {"margin": 1.0, "all methods": {"on_each_member's_sign": {"agree": 5, "disagree": 0}, "on_each_pair's_order": {"agree": 10, "disagree": 0}}, "HSE06 against r²SCAN": {"on_each_member's_sign": {"agree": 5, "disagree": 0}, "on_each_pair's_order": {"agree": 10, "disagree": 0}, "mean_difference": -0.46, "mean_absolute_difference_as_percent_of_the_mean_size": 3.1, "mean_absolute_difference_in_changes_between_members_as_percent_of_their_mean_size": 14.1}, "PBEsol against r²SCAN": {"on_each_member's_sign": {"agree": 5, "disagree": 0}, "on_each_pair's_order": {"agree": 10, "disagree": 0}, "mean_difference": -0.04, "mean_absolute_difference_as_percent_of_the_mean_size": 1.8, "mean_absolute_difference_in_changes_between_members_as_percent_of_their_mean_size": 8.1}}}, {"quantity": "the guest's mean stiffness against being moved alone, as a change in per cent from that of the atom that it replaces", "methods_and_checks": ["Each value is from VASP's force constants in that method, our T-matrix for one defect, and phono3py's Boltzmann equation, with our own sum over the three lowest branches. HSE06 and PBEsol take part of their force constants from r²SCAN, so the three aren't independent. Scattering by free carriers is left out, and for dopants that give them the measured added resistivity is typically four times r²SCAN's. For other impurities r²SCAN's is typically off by a factor of 1.6, either way. Both missed our pass mark of 1.5."], "members": [{"member": "β-Ga2O3", "note": "It's at 4i (0.1647, 0, 0.6094).", "r²SCAN": -27.0, "HSE06": -28.0, "PBEsol": -26.0}, {"member": "ordered InGaZnO4", "note": "It's at 3a (0, 0, 0.3548).", "r²SCAN": -31.0, "HSE06": -30.0, "PBEsol": -30.0}, {"member": "Al2O3", "r²SCAN": 29.0, "HSE06": 27.0, "PBEsol": 28.0}, {"member": "ZnO", "r²SCAN": -37.0, "HSE06": -37.0, "PBEsol": -37.0}, {"member": "MgO", "r²SCAN": 48.0, "HSE06": 41.0, "PBEsol": 44.0}], "agreement": {"margin": 2.0, "all methods": {"on_each_member's_sign": {"agree": 5, "disagree": 0}, "on_each_pair's_order": {"agree": 9, "disagree": 0, "too_close_to_tell": 1}}, "HSE06 against r²SCAN": {"on_each_member's_sign": {"agree": 5, "disagree": 0}, "on_each_pair's_order": {"agree": 9, "disagree": 0, "too_close_to_tell": 1}, "mean_difference": -1.8, "mean_absolute_difference_as_percent_of_the_mean_size": 6.4, "mean_absolute_difference_in_changes_between_members_as_percent_of_their_mean_size": 7.8}, "PBEsol against r²SCAN": {"on_each_member's_sign": {"agree": 5, "disagree": 0}, "on_each_pair's_order": {"agree": 10, "disagree": 0}, "mean_difference": -0.6, "mean_absolute_difference_as_percent_of_the_mean_size": 4.1, "mean_absolute_difference_in_changes_between_members_as_percent_of_their_mean_size": 5.2}}}]}